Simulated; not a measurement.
{"formula": "Sc8CuAg2", "space_group": "C2/m", "property": "magnetic moments under pressure", "method": {"name": "r²SCAN, from cells of slightly less and more volume with the shape and atoms relaxed, at 0 K", "program": "dft", "known_error": "In our tests of r²SCAN on three strongly magnetic metals, the net moment's fall with pressure was within 12% of the measured one in two of them, but three times too small in YFe₂, and in 29 crystals whose d ln m/d ln V was 1 or more, another meta-GGA found no magnetic order in half, and typically differed by a factor of two in the rest."}, "caution": "The crystal's structure or ground state is in some doubt; see the notes after the results.", "values": {"log_moment_slope_with_log_volume": 0.77, "hydrostatic_bulk_modulus_GPa": 70.7}, "structure": {"cell": {"a": 16.148, "b": 4.861, "c": 6.383, "beta": 107.82}, "sites": [["Sc", "4i", 0.0925, 0, 0.4443], ["Sc", "4i", 0.1619, 0, 0.9669], ["Sc", "4i", 0.3026, 0, 0.7018], ["Sc", "4i", 0.4742, 0, 0.2159], ["Cu", "2a", 0, 0, 0], ["Ag", "4i", 0.3164, 0, 0.2901]], "relaxed_in": "r²SCAN", "starting_structure": "a calculated one from the Alexandria database"}, "ground_state": {"method": "r²SCAN", "program": "dft", "energy_above_hull_meV_per_atom": 40, "magnetic_order": "antiferromagnetic"}, "notes_on_the_results": {"notes": ["With 2% less and more volume (steps of 0.02 in ln V), and the shape and atoms relaxed, in the same magnetic order, the pressure changes by +1.47 and −1.36 GPa, which is a bulk modulus of 70.7 GPa. Each 1% of volume changes a by 0.36%, b by 0.32% and c by 0.31%, and the angles too.", "The integral of the spin density's size, which is 0.18 μB per atom, changes by −1.65% when squeezed and by +1.43% when stretched, so d ln m/d ln V is 0.77.", "The remaining notes are on the crystal's structure and ground state.", "DFT often gives a metal weak moments that the real one lacks, so this one's may not be real."]}, "run_times": {"this_property": ["r²SCAN relaxation in a fixed cell, 7 runs (22 atoms, 168 k-points, spin-polarised): from 69 s (2 steps) to 2.0 min (4 steps) on 16 vCPUs, summing to 11 min."]}}